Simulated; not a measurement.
{"formula": "KSeCN", "space_group": "P2_1/c", "property": "refractive index and optical absorption", "method": {"name": "r²SCAN+rVV10 by independent particles, moved to HSE06's gap, without excitons, local fields, phonons or spin–orbit coupling", "program": "dft", "known_error": "In our tests on 54 crystals with direct gaps over 1.2 eV, it missed the refractive index measured below the gap by 3% on average, while Abbe numbers were about a quarter too high, and absorption near the edge was often only half the measured."}, "notes": ["Local fields, which are strong in a molecule or a molecular ion, would lower the index most along its bonds, and can halve the birefringence.", "The remaining notes are on the crystal's structure and ground state.", "The gap in r²SCAN+rVV10 is typically 20 to 30% too narrow, by our tests."], "values": {"refractive_index_at_long_wavelengths": 1.8, "electronic_permittivity": 3.26, "refractive_index_at_589_nm": 1.85, "refractive_index_at_589_nm_by_polarisation": {"at 43° from a": 1.64, "at 30° from c": 1.92, "along b": 1.99}, "birefringence_at_long_wavelengths": 0.315, "birefringence_at_589_nm": 0.354, "abbe_number": 23, "onset_of_direct_absorption_at_1_per_μm_eV": 5.12, "onset_above_band_gap_eV": 0.17, "onset_of_direct_absorption_at_10_per_μm_eV": 5.32, "direct_absorption_at_589_nm_per_μm": 0, "efficiency_of_an_ideal_solar_cell_0.5_μm_thick_by_direct_absorption_percent": 0.0}, "structure": {"cell": {"a": 4.46, "b": 7.535, "c": 11.351, "beta": 102.85}, "sites": [["K", "4e", 0.1232, 0.2003, 0.4039], ["C", "4e", 0.3447, 0.7153, 0.3807], ["N", "4e", 0.2536, 0.6673, 0.9312], ["Se", "4e", 0.4863, 0.5393, 0.3024]], "relaxed_in": "r²SCAN+rVV10", "starting_structure": "a calculated one from the Materials Project"}, "ground_state": {"method": "r²SCAN+rVV10", "program": "dft", "energy_above_hull_meV_per_atom": 153, "magnetic_order": "none"}, "notes_on_the_results": {"notes": ["Every transition is moved up by 0.60 eV, which makes the least direct gap 4.95 eV, as in HSE06. That is also its band gap.", "The transition across r²SCAN+rVV10's least direct gap, at Γ, is weak: its Kane energy 2|p|²/m is 0.04 eV, as a mean over polarisations. The first transition at that point whose mean Kane energy is 1 eV or more lies 0.28 eV higher.", "Some polarisation reaches 1 per μm at 5.11 eV, and at 5.27 eV all of them do, a spread of 0.16 eV. The first polarisation lies at 7° from a and the last at 48° from c, 61° apart.", "Up to 12 eV, the mean ε₂, smoothed, has peaks of 7.4 at 5.8 eV, 1.4 at 7.7 eV and 4.0 at 9.8 eV.", "The onsets share the error of HSE06's gap. In our tests on crystals other than halides to which it gave 4 to 6 eV, HSE06 missed 14 measured band gaps by 0.4 eV on average, nearly always too narrow, and 28 edges of absorption by as much, either way."]}, "run_times": {"this_property": ["HSE06 single point with band energies (16 atoms, 20 k-points, bands at 6 k-points): 23 s on 16 vCPUs (AMD EPYC).", "r²SCAN+rVV10 single point with independent-particle optics, 2 runs (16 atoms, 48 k-points): 45 s (1 k-point for the optics, 36 empty bands) and 8.3 min (69 empty bands) on 4 vCPUs (AMD EPYC).", "Together these used 42 vCPU-minutes."]}}